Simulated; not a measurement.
{"material": "amorphous C₈₃H₁₇ at 1.867 g/cm³", "family": "covalent amorphous films", "design": {"base": "C", "second": "H", "second_percent": 17, "third": null, "third_percent": 0, "fourth": null, "fourth_percent": 0, "packing": 60}, "nominal_atomic_percent": {"C": 83.0, "H": 17.0}, "method": "One cell of this glass, which learned potentials quenched from the melt and DFT then relaxed. One cell's values scatter about the glass's. Springs hindered gas molecules from forming while it was hot, and where there is Si they also hinder any O from bonding to C or H. The density is an input. So fast a quench leaves far more dangling bonds than a real film has, and the composition may really crystallise or unmix. VASP then calculated the cells in r²SCAN+rVV10 at one k-point, without spin. A cell counts as relaxed if no force is over 0.15 eV/Å. A learned potential proposes how the ions follow a strain or a field, and directions in which it slides are pinned. That can leave one cell's modulus a fifth too high. The moduli are Voigt's averages, an upper bound. Neighbours are counted within 0.4 Å of the sum of their covalent radii but not across four-membered rings, and their means are over the atoms other than hydrogen. The mean bond length averages each kind of bond's median, and leaves out bonds to hydrogen. The formation energy is from the elements' crystals and molecules, whose runs had their own cutoff and k-meshes, with no correction. The electrons' responses are plain r²SCAN's. The spectrum is of independent electrons on a finer mesh, with the empty bands raised by HSE06's shift. The index is at 633 nm, from ε∞ in a finite field, with that spectrum's dispersion. A defect's absorption can pull a cell's index below √ε∞.", "check_against_measurements": {"summary": "Against measurements on deposited films, at their measured densities, this method's mean error, and its root-mean-square error in a change, were: Young's modulus 15% high and 31% (9 cases, and 4 with no value); index 31% high and 76% (10 cases, and 7 with no value); dielectric constant κ 4% low and 23% (13 cases, and 1 with no value). Over amorphous materials of all sorts, they were 1% high and 2% for 50 bond lengths, and 1% high and 13% for 53 coordination numbers. The index did no better than predicting no change. No formation energy or thermal conductivity was compared.", "properties": {"Young's modulus": {"bar": "missed, with an error in a change of 31%, against a bar of 22% and 143% for predicting no change", "least_change_taken_as_resolved": "37%"}, "dielectric constant κ": {"bar": "missed, with an error in a change of 23%, against a bar of 15% and 40% for predicting no change", "least_change_taken_as_resolved": "27%"}, "mean bond length": {"bar": "missed, with an error in a change of 2.7% among films, against a bar of 2% and 22% for predicting no change", "least_change_taken_as_resolved": "4%"}, "mean coordination number": {"bar": "missed, with an error in a change of 13% (15% among films), against a bar of 10% and 69% for predicting no change", "least_change_taken_as_resolved": "17%"}}, "failed": {"refractive index": "an error in a change of 76%, against a bar of 3.5% and 18% for predicting no change"}}, "atoms_in_the_cell": {"C": 97, "H": 20}, "density_g_per_cm3": 1.867, "youngs_modulus_gpa": 167.473, "mean_coordination": 3.155, "mean_bond_length_angstrom": 1.449, "formation_energy_ev_per_atom": 0.425, "pressure_gpa": -0.961, "bulk_modulus_gpa": 104.694, "shear_modulus_gpa": 67.891, "hse06_gap_between_levels_at_gamma_ev": 0.504, "failures": ["It gave no response to a field. Its gap in r²SCAN is under 0.25 eV, which is too narrow for a finite field."], "structure_from_the_learned_potential": {"cubic_cell_side_angstrom": 10.177, "positions_angstrom": {"C": [[9.253, 4.598, 6.721], [1.207, 8.333, 9.307], [0.28, 3.194, 1.639], [8.132, 3.829, 2.319], [4.68, 1.472, 8.912], [8.679, 6.715, 9.07], [9.274, 3.016, 2.463], [7.544, 0.004, 6.867], [0.675, 7.805, 8.157], [8.271, 7.93, 5.893], [1.664, 9.787, 1.543], [3.195, 1.788, 8.92], [1.695, 0.282, 2.832], [3.549, 3.375, 8.935], [1.092, 7.706, 0.37], [4.543, 1.295, 6.416], [7.106, 2.121, 8.513], [9.691, 6.888, 7.92], [3.144, 1.489, 6.5], [1.519, 2.599, 1.892], [7.029, 3.865, 3.334], [2.473, 2.117, 4.2], [7.396, 8.819, 0.016], [9.088, 4.604, 0.188], [1.501, 9.692, 4.039], [8.016, 5.311, 6.176], [1.796, 0.076, 7.861], [6.175, 8.174, 7.347], [4.604, 6.216, 7.41], [7.619, 6.531, 5.722], [6.776, 6.584, 0.379], [7.424, 3.516, 4.666], [2.366, 1.294, 5.329], [5.613, 7.091, 6.761], [3.241, 5.165, 0.632], [8.685, 10.108, 4.7], [0.524, 8.478, 6.911], [5.478, 0.668, 9.831], [8.448, 2.455, 8.232], [2.414, 2.637, 0.77], [7.193, 4.004, 6.213], [5.574, 7.451, 0.695], [9.018, 5.385, 9.183], [9.129, 0.484, 9.569], [5.208, 9.894, 0.567], [1.414, 6.247, 2.958], [4.45, 3.309, 3.268], [4.994, 2.995, 9.225], [7.308, 8.825, 6.756], [7.889, 10.134, 9.734], [1.994, 0.196, 0.237], [6.108, 3.237, 8.308], [2.571, 1.208, 7.748], [0.164, 4.006, 0.421], [8.027, 4.584, 1.132], [3.421, 4.113, 7.67], [5.998, 3.984, 7.184], [9.413, 1.678, 8.8], [1.081, 4.657, 8.321], [9.518, 7.757, 6.676], [9.073, 2.031, 3.51], [2.414, 4.59, 4.688], [8.439, 0.68, 5.956], [1.362, 8.373, 1.541], [6.159, 6.737, 5.434], [5.231, 1.072, 7.558], [4.663, 4.72, 6.979], [1.325, 7.641, 2.775], [1.609, 0.091, 5.359], [1.878, 1.693, 2.995], [5.63, 4.788, 1.622], [3.322, 3.392, 4.4], [8.474, 2.625, 4.666], [8.482, 3.2, 6.916], [4.37, 5.452, 1.292], [5.711, 4.097, 2.841], [1.946, 5.016, 5.927], [1.256, 4.219, 9.64], [2.564, 1.504, 0.039], [1.352, 8.32, 3.961], [2.164, 4.558, 7.298], [6.622, 0.802, 7.724], [7.77, 7.407, 9.938], [8.524, 8.75, 4.647], [2.685, 3.897, 10.131], [6.808, 0.823, 9.268], [4.79, 6.825, 1.823], [1.882, 5.353, 3.641], [1.303, 9.653, 6.621], [1.716, 9.661, 9.208], [8.664, 2.06, 5.933], [5.53, 6.874, 4.278], [9.107, 0.666, 3.523], [9.9, 5.244, 7.973], [6.138, 8.824, 0.622], [5.069, 7.027, 3.111], [6.813, 5.304, 0.936]], "H": [[2.567, 6.004, 0.546], [3.823, 3.204, 5.338], [9.366, 0.111, 2.633], [4.5, 4.763, 5.907], [1.234, 5.83, 5.834], [4.676, 6.293, 8.495], [4.218, 9.739, 0.967], [0.275, 1.881, 8.581], [3.902, 3.21, 2.335], [8.608, 8.226, 3.701], [4.892, 7.399, 10.005], [3.603, 6.566, 7.134], [1.355, 7.748, 4.873], [10.014, 4.484, 5.95], [5.27, 3.09, 0.098], [5.021, 1.182, 5.449], [9.96, 10.105, 9.942], [0.718, 6.693, 0.431], [5.736, 8.58, 8.251], [4.846, 2.308, 3.461]]}}, "structure_relaxed_by_dft": {"cubic_cell_side_angstrom": 10.177, "positions_angstrom": {"C": [[9.246, 4.601, 6.704], [1.236, 8.293, 9.304], [0.265, 3.212, 1.657], [8.109, 3.88, 2.347], [4.682, 1.453, 8.922], [8.685, 6.696, 9.046], [9.254, 3.052, 2.485], [7.54, 0.004, 6.875], [0.702, 7.753, 8.147], [8.285, 7.964, 5.906], [1.69, 9.765, 1.538], [3.192, 1.79, 8.915], [1.718, 0.258, 2.825], [3.536, 3.366, 8.948], [1.089, 7.681, 0.372], [4.561, 1.425, 6.43], [7.095, 2.112, 8.492], [9.696, 6.856, 7.901], [3.136, 1.497, 6.505], [1.499, 2.595, 1.902], [6.986, 3.905, 3.336], [2.493, 2.09, 4.186], [7.438, 8.825, 0.055], [9.079, 4.609, 0.201], [1.489, 9.683, 4.04], [8.01, 5.336, 6.176], [1.818, 0.043, 7.857], [6.21, 8.128, 7.383], [4.564, 6.223, 7.408], [7.639, 6.575, 5.734], [6.785, 6.594, 0.348], [7.376, 3.526, 4.68], [2.379, 1.262, 5.33], [5.629, 7.036, 6.795], [3.191, 5.153, 0.646], [8.693, 10.118, 4.687], [0.559, 8.448, 6.919], [5.489, 0.644, 9.838], [8.453, 2.448, 8.215], [2.392, 2.621, 0.773], [7.179, 4.019, 6.216], [5.637, 7.452, 0.743], [9.01, 5.373, 9.182], [9.16, 0.478, 9.553], [5.242, 9.904, 0.613], [1.424, 6.236, 2.942], [4.412, 3.33, 3.225], [4.99, 2.981, 9.249], [7.321, 8.818, 6.784], [7.922, 10.134, 9.742], [2.025, 0.163, 0.238], [6.104, 3.25, 8.336], [2.555, 1.212, 7.744], [0.155, 4.021, 0.441], [8.004, 4.596, 1.132], [3.414, 4.117, 7.674], [5.981, 3.985, 7.201], [9.429, 1.672, 8.768], [1.068, 4.639, 8.309], [9.535, 7.753, 6.686], [9.042, 2.051, 3.505], [2.402, 4.569, 4.671], [8.424, 0.684, 5.95], [1.356, 8.357, 1.544], [6.18, 6.742, 5.466], [5.225, 1.097, 7.558], [4.649, 4.719, 6.986], [1.293, 7.629, 2.777], [1.605, 0.08, 5.358], [1.9, 1.673, 2.988], [5.607, 4.816, 1.582], [3.32, 3.377, 4.385], [8.417, 2.628, 4.652], [8.472, 3.212, 6.905], [4.32, 5.494, 1.28], [5.689, 4.108, 2.811], [1.946, 5.018, 5.916], [1.236, 4.208, 9.629], [2.557, 1.487, 0.044], [1.308, 8.306, 3.969], [2.164, 4.556, 7.294], [6.629, 0.817, 7.723], [7.774, 7.409, 9.919], [8.571, 8.752, 4.652], [2.663, 3.881, 10.129], [6.82, 0.797, 9.263], [4.776, 6.848, 1.821], [1.866, 5.315, 3.614], [1.33, 9.62, 6.629], [1.759, 9.62, 9.202], [8.634, 2.063, 5.927], [5.588, 6.93, 4.274], [9.128, 0.68, 3.526], [9.893, 5.23, 7.96], [6.196, 8.836, 0.692], [5.092, 7.04, 3.121], [6.778, 5.29, 0.894]], "H": [[2.467, 5.956, 0.606], [3.852, 3.199, 5.309], [9.412, 0.128, 2.637], [4.51, 4.763, 5.905], [1.232, 5.833, 5.825], [4.578, 6.311, 8.499], [4.256, 9.743, 1.031], [0.287, 1.877, 8.528], [3.84, 3.31, 2.3], [8.783, 8.205, 3.739], [4.975, 7.45, 10.028], [3.579, 6.576, 7.071], [1.288, 7.732, 4.882], [10.009, 4.491, 5.929], [5.268, 3.07, 0.125], [5.041, 1.347, 5.458], [9.999, 10.107, 9.933], [0.695, 6.673, 0.436], [5.762, 8.529, 8.289], [4.788, 2.304, 3.341]]}}, "run_times": ["melt and quenches on learned NEPs in LAMMPS, and an anneal on PET-MAD-S 1.6, 6 runs (110 to 117 atoms): 5,943 to 7,850 s each on 4 vCPUs (AMD EPYC).", "r²SCAN+rVV10 relaxation in VASP, 5 runs (110 to 117 atoms): 297 to 909 s each on 16 vCPUs (AMD EPYC, Intel Xeon).", "a step, with no result, 3 runs: 48 to 79 s each on 16 vCPUs (AMD EPYC, Intel Xeon).", "r²SCAN+rVV10 elastic constants in VASP, 5 runs (110 to 117 atoms): 565 to 932 s each on 16 vCPUs (AMD EPYC, Intel Xeon).", "HSE06 levels in VASP, 3 runs (116 to 117 atoms): 67 to 111 s each on 16 vCPUs (AMD EPYC, Intel Xeon).", "r²SCAN optical spectrum in VASP, 3 runs (116 to 117 atoms): 314 to 498 s each on 16 vCPUs (AMD EPYC, Intel Xeon)."]}